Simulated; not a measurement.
{"formula": "ScPd2Au2", "space_group": "C2/m", "property": "electric field gradients and quadrupole couplings", "method": {"name": "r²SCAN", "program": "our DFT code", "known_error": "These runs use's own PAW data, which differ from the ground state's."}, "notes": ["The gradients are for atoms at rest. Vzz is the tensor's principal value of largest size. A coupling is the size of eQVzz/h, for the isotope's tabulated quadrupole moment Q (Stone, IAEA, INDC(NDS)-0833, 2021). A site's number counts its element's sites in the structure's order.", "Spin–orbit coupling is left out, which can move the gradients at and beside Au. In our tests it moved some heavy elements' by next to nothing, and Bi's in Bi₂Se₃ by over half."], "caution": "Some of these results are doubtful; see the notes after them.", "structure": {"cell": {"a": 9.151, "b": 4.012, "c": 9.123, "beta": 90.39}, "sites": [["Sc", "4i", 0.2433, 0, 0.2446], ["Pd", "4i", 0.3518, 0, 0.9482], ["Pd", "4i", 0.4516, 0, 0.6512], ["Au", "4i", 0.0544, 0, 0.8527], ["Au", "4i", 0.1492, 0, 0.5492]], "relaxed_in": "r²SCAN", "starting_structure": "a calculated one from the Alexandria database"}, "values": {"sites": {"Sc": {"Vzz_1e21_V_per_m2": -0.5, "asymmetry": 0.53, "isotope": "45Sc", "quadrupole_coupling_size_MHz": 2.64, "highest_NQR_line_MHz": 0.55}, "Pd1": {"Vzz_1e21_V_per_m2": -4.8, "asymmetry": 0.75, "isotope": "105Pd", "quadrupole_coupling_size_MHz": 76.6, "highest_NQR_line_MHz": 21.1}, "Pd2": {"Vzz_1e21_V_per_m2": -3.57, "asymmetry": 0.97, "isotope": "105Pd", "quadrupole_coupling_size_MHz": 57.0, "highest_NQR_line_MHz": 15.2}, "Au1": {"Vzz_1e21_V_per_m2": -6.53, "asymmetry": 0.81, "Vzz_axis": "at 45° to its shortest bond (to Pd)", "isotope": "197Au", "quadrupole_coupling_size_MHz": 86.3, "highest_NQR_line_MHz": 47.7}, "Au2": {"Vzz_1e21_V_per_m2": 7.98, "asymmetry": 0.78, "Vzz_axis": "at 47° to its shortest bond (to Pd)", "isotope": "197Au", "quadrupole_coupling_size_MHz": 105, "highest_NQR_line_MHz": 57.9}}}, "ground_state": {"method": "r²SCAN", "program": "our DFT code", "energy_above_hull_meV_per_atom": 49, "magnetic_order": "none"}, "notes_on_the_results": {"notes": ["By Löwdin's projections in our DFT code, Au1's d orbitals hold 9.67 electrons, and dxy + dx²−y² − (dxz + dyz)/2 − dz² is −0.02, with z along the axis of Vzz; Au2's d orbitals hold 9.69 electrons, and dxy + dx²−y² − (dxz + dyz)/2 − dz² is +0.02, with z along the axis of Vzz. These counts move charge from anions to cations, so they compare only between sites with like neighbours, and to about 0.03 electron. A positive imbalance makes Vzz more positive, but uneven p orbitals, which aren't counted, often outweigh it.", "The gradient at Pd1 and Pd2 is what is left of large parts that cancel. In our repeats of gradients over 0.3 × 10²¹ V/m² that passed our other checks, our DFT code's and VASP's sizes differed by over a quarter at 3 of 36 sites of Pd.", "The gradient at Au1 and Au2 is less sure than the known error says. Those of linear gold(I) were 11 to 38% too small, and those of square-planar gold(III) up to 1.9 mm/s off, most of all where the measured one is near zero.", "At Sc, Pd1 and Pd2, a coarser mesh of k-points may change the gradient by up to a quarter, or by 0.04 × 10²¹ V/m² where it is small.", "Where the asymmetry is near 1, Vzz's sign and axis say little."]}, "run_times": {"this_property": ["Our DFT code, r²SCAN single point with electric field gradients (10 atoms, 2,430 k-points): 80 s on 16 vCPUs (Intel Xeon).", "Our DFT code, r²SCAN single point with electric field gradients on a coarser k-mesh as a check (10 atoms, 1,176 k-points): 82 s on 16 vCPUs (Intel Xeon).", "Our DFT code, r²SCAN single point (10 atoms, 648 k-points): 18 s on 16 vCPUs (AMD EPYC).", "Together these used 48 vCPU-minutes."]}}